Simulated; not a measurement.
{"formula": "Ti6TaBi", "space_group": "Amm2", "property": "electric field gradients and quadrupole couplings", "method": {"name": "r²SCAN", "program": "dft", "known_error": "In our tests on 74 crystals, none a known magnet or with a U, 83 quadrupole couplings lay typically 10% from the measured ones, but small ones can be far off, and in four salts with nearly degenerate d orbitals Fe's Mössbauer splittings were mostly 1.6 to 3 times too large."}, "notes": ["The gradients are for atoms at rest. Vzz is the tensor's principal value of largest size. A coupling is the size of eQVzz/h, for the isotope's tabulated quadrupole moment Q (Stone, IAEA, INDC(NDS)-0833, 2021, and for Bi arXiv:2503.19488). A site's number counts its element's sites in the structure's order. The gradients are calculated with harder PAW data than usual, which can change the gradients at elements other than Bi by about a tenth.", "Spin–orbit coupling is left out, which can move the gradients at and beside Ta and Bi. In our tests it moved some heavy elements' by next to nothing, and Bi's in Bi₂Se₃ by over half.", "The remaining notes are on the crystal's structure and ground state.", "r²SCAN can give a metal moments that are too large, or that the real one lacks, and can choose the wrong order."], "caution": "Some of these results are doubtful; see the notes after them.", "structure": {"cell": {"a": 4.687, "b": 6.571, "c": 9.51}, "sites": [["Ti", "2a", 0, 0, 0], ["Ti", "2b", 0.5, 0, 0.2312], ["Ti", "4d", 0, 0.2272, 0.2409], ["Ti", "4e", 0.5, 0.2438, 0.484], ["Ta", "2a", 0, 0, 0.4847], ["Bi", "2b", 0.5, 0, 0.7371]], "relaxed_in": "r²SCAN", "starting_structure": "a calculated one from the Alexandria database"}, "values": {"sites": {"Ti1": {"Vzz_1e21_V_per_m2": -2.36, "asymmetry": 0.07, "isotope": "49Ti", "quadrupole_coupling_size_MHz": 14.1, "highest_NQR_line_MHz": 3.02}, "Ti2": {"Vzz_1e21_V_per_m2": 6.84, "asymmetry": 0.27, "isotope": "49Ti", "quadrupole_coupling_size_MHz": 40.8, "highest_NQR_line_MHz": 8.69}, "Ti3": {"Vzz_1e21_V_per_m2": -2.94, "asymmetry": 0.66, "isotope": "49Ti", "quadrupole_coupling_size_MHz": 17.6, "highest_NQR_line_MHz": 3.59}, "Ti4": {"Vzz_1e21_V_per_m2": 4.62, "asymmetry": 0.11, "isotope": "49Ti", "quadrupole_coupling_size_MHz": 27.6, "highest_NQR_line_MHz": 5.9}, "Ta": {"Vzz_1e21_V_per_m2": -12.3, "asymmetry": 0.13, "isotope": "181Ta", "quadrupole_coupling_size_MHz": 944, "highest_NQR_line_MHz": 202}, "Bi": {"Vzz_1e21_V_per_m2": -7.93, "asymmetry": 0.87, "Vzz_axis": "at 27° to its shortest bond (to Ti)", "isotope": "209Bi", "quadrupole_coupling_size_MHz": 80.9, "highest_NQR_line_MHz": 12.6}}}, "ground_state": {"method": "r²SCAN", "program": "dft", "energy_above_hull_meV_per_atom": 58, "magnetic_order": "antiferromagnetic"}, "notes_on_the_results": {"notes": ["By Löwdin's projections, Bi's p orbital along the axis of Vzz holds 1.30 electrons, and the two across it 1.29 each on average. These counts move charge from anions to cations, so they compare only between sites with like neighbours, and to about 0.03 electron. In our tests an imbalance of under 0.2 electron followed the gradient poorly.", "At Ti1, Ti2, Ti3, Ti4 and Ta, a coarser mesh of k-points may change the gradient by up to a quarter, or by 0.04 × 10²¹ V/m² where it is small.", "The gradients are those of the magnetic state, whose order, uneven filling of the orbitals or slight distortion can give a site a gradient or an asymmetry that the structure's symmetry forbids. Where it makes a site's atoms differ, the largest is given. Vzz runs from −2.94 to −2.47 at Ti3 and from +3.94 to +4.62 at Ti4. An NQR line leaves out the hyperfine field of that order, which would split it.", "Where the asymmetry is near 1, Vzz's sign and axis say little.", "The remaining notes are on the crystal's structure and ground state.", "A non-collinear magnetic order, of which none was calculated, is likely to be lower.", "In its magnetic order, a distortion shifts atoms by up to 0.02 Å, which is averaged out in the structure that is given."]}, "run_times": {"this_property": ["r²SCAN single point with electric field gradients, 2 runs (16 atoms, spin-polarised, 800 eV cutoff): 7.4 min (320 k-points) and 17 min (630 k-points) on 16 vCPUs (Intel Xeon).", "r²SCAN single point (16 atoms, 336 k-points, spin-polarised): 4.0 min on 16 vCPUs (Intel Xeon).", "Together these used 7.7 vCPU-hours."]}}